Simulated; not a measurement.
{"material": "SnS on BiTeI", "family": "stacked monolayers of unlike semiconductors", "design": {"first": "BiTeI", "second": "SnS"}, "what": "The band offsets of one monolayer on another. The barrier for an electron is the second sheet's conduction edge less the first's, and for a hole the first's valence edge less the second's. Where a sheet's two faces are of different elements, the one named last faces the other sheet. A polar sheet's free structure may be given either way up. No sheet's stability was tested. Structures are Cartesian, in Å.", "method": "The programs are VASP 6.6.1 (our patched build r9) and our DFT code, both without spin polarisation. Each free sheet is relaxed in r²SCAN+rVV10 in VASP, within its structure type, after a rough relaxation in PBEsol. Its band edges against the vacuum are from HSE06 in VASP, plus a shift by spin–orbit coupling. Its r²SCAN edges, which are given for comparison, are also VASP's, without the coupling. For BiTeI, the spin–orbit shift is the difference between HSE06's bands with and without the coupling, in our DFT code. That sheet's bands are then interpolated onto a finer k-mesh, with the help of r²SCAN's bands with the coupling, also from our DFT code. The rise in the vacuum level across BiTeI is from HSE06 in VASP, plus what the coupling adds to it in our DFT code's HSE06. For SnS, the spin–orbit shift is from r²SCAN in VASP. A slightly strained common cell gives the spacing, the binding and the dipole that joining makes, which is added to the offsets. The stack is relaxed in r²SCAN+rVV10 in VASP, with no dipole correction, and then in our DFT code, with a dipole correction, to forces of 0.03 eV/Å. Its binding and dipole are from single points in r²SCAN+rVV10 in our DFT code, with a dipole correction and without spin–orbit coupling. The common cell stands for a twisted or incommensurate stack, on which the spacing and binding depend. The sheets' mixing of states and screening of each other are left out, as are excitons, and an alloy is one ordered cell. The check against measurements used only VASP, with spin–orbit shifts from r²SCAN, so the steps in our DFT code are untested against measurement.", "check_against_measurements": {"summary": "No barrier for electrons was scored against a measurement in this family. Five between dichalcogenides of Mo, W or Pt were missed by 0.07 eV on average (Baranowski 2017, Li 2021, Catanzaro 2023, Zhao 2024, Zhang 2025). The one that was found for another sheet, from MoS₂ into BN, is converted from two measurements for holes that disagree (Xing 2020, Huberich 2026), and the calculation is 1.3 eV under their mean. The barrier for holes failed its check, mostly through doubtful measurements that it missed by up to 2.8 eV, as from WSe₂ into SnS₂ (Zribi 2019). It was 0.4 to 0.5 eV too small into BN from three dichalcogenides (Ulstrup 2019, Sushko 2020, Magorrian 2022), and 0.4 too large from MoSe₂ into PbI₂ (Xiao 2020). From WS₂ into GaS it is 0.97 eV, against 0.58 for stoichiometric GaS and 0.92 for a sulphur-poor film (Lu 2021). The least change below is a guess from those misses. No binding energy was checked.", "properties": {"barrier for electrons": {"bar": "unchecked", "least_change_taken_as_resolved": "0.6 eV"}}, "failed": {"barrier for holes": "an error in a change of 1.12 eV, against a bar of 0.35 and 1.07 for predicting no change, mostly through three doubtful measurements among nine"}}, "caution": "Some of these results are doubtful; see the notes after them.", "first": {"name": "BiTeI", "formula": "BiTeI", "structure_type": "octahedra, like CdI₂", "edges_against_the_facing_vacuum_eV": {"r2SCAN": {"valence": -6.195, "conduction": -4.311}, "HSE06": {"valence": -6.44, "conduction": -4.316}, "HSE06_with_spin_orbit_shift": {"valence": -6.296, "conduction": -5.323}}, "edges_in_this_cell's_zone": ["0.24 Å⁻¹ from Γ", "0.07 Å⁻¹ from Γ"], "gap_eV": 0.974, "least_direct_gap_eV": 1.144, "vacuum_rise_from_far_to_facing_side_eV": 0.572, "before_relaxing": {"symbols": ["I", "Bi", "Te"], "cell": [[4.3043, 0.0, 0.0], [-2.15215, 3.727633, 0.0], [0.0, 0.0, 17.378938]], "positions": [[0.0, 2.485089, 7.0], [0.0, 0.0, 8.698362], [2.15215, 1.242544, 10.378938]]}, "relaxed": {"symbols": ["I", "Bi", "Te"], "cell": [[4.355657, 0.0, 0.0], [-2.177829, 3.77211, 0.0], [0.0, 0.0, 17.788384]], "positions": [[-0.0, 2.51474, 7.0], [-0.0, 0.0, 9.077752], [2.177829, 1.25737, 10.788384]]}}, "second": {"name": "SnS", "formula": "SnS", "structure_type": "puckered, like black phosphorus", "edges_against_the_facing_vacuum_eV": {"r2SCAN": {"valence": -4.925, "conduction": -3.03}, "HSE06": {"valence": -5.128, "conduction": -2.912}, "HSE06_with_spin_orbit_shift": {"valence": -5.123, "conduction": -2.997}}, "edges_in_this_cell's_zone": ["0.56 Å⁻¹ from Γ", "0.66 Å⁻¹ from Γ"], "gap_eV": 2.126, "least_direct_gap_eV": 2.324, "vacuum_rise_from_far_to_facing_side_eV": -0.0, "before_relaxing": {"symbols": ["Sn", "S", "Sn", "S"], "cell": [[4.026, 0.0, 0.0], [0.0, 4.4408, 0.0], [0.0, 0.0, 16.5864]], "positions": [[0.0, 0.177632, 9.5864], [2.013, 2.042768, 9.5864], [2.013, 2.398032, 7.0], [0.0, -0.177632, 7.0]]}, "relaxed": {"symbols": ["Sn", "S", "Sn", "S"], "cell": [[3.966142, 0.0, 0.0], [0.0, 4.347258, 0.0], [0.0, 0.0, 16.953471]], "positions": [[0.0, 0.215361, 9.953471], [1.983071, 1.958268, 9.53263], [1.983071, 2.38899, 7.0], [0.0, 4.131897, 7.420841]]}}, "alignment": "type III, with the conduction edge of BiTeI 0.19 eV below the valence edge of SnS", "barriers_from_first_into_second_eV": {"electron": 2.313, "hole": -1.16}, "stack": {"principal_strains": [[0.0069, -0.0146], [0.0153, -0.0067]], "spacing_A": 3.417, "rigid_binding_meV_per_A2": 14.38, "rise_of_second_sheet_by_the_dipole_eV": -0.013, "before_relaxing": {"symbols": ["I", "Bi", "Te", "I", "Bi", "Te", "I", "Bi", "Te", "I", "Bi", "Te", "I", "Bi", "Te", "I", "Bi", "Te", "I", "Bi", "Te", "I", "Bi", "Te", "I", "Bi", "Te", "I", "Bi", "Te", "I", "Bi", "Te", "I", "Bi", "Te", "I", "Bi", "Te", "I", "Bi", "Te", "I", "Bi", "Te", "I", "Bi", "Te", "Sn", "S", "Sn", "S", "Sn", "S", "Sn", "S", "Sn", "S", "Sn", "S", "Sn", "S", "Sn", "S", "Sn", "S", "Sn", "S", "Sn", "S", "Sn", "S", "Sn", "S", "Sn", "S", "Sn", "S", "Sn", "S", "Sn", "S", "Sn", "S", "Sn", "S", "Sn", "S", "Sn", "S", "Sn", "S", "Sn", "S", "Sn", "S", "Sn", "S", "Sn", "S", "Sn", "S", "Sn", "S", "Sn", "S", "Sn", "S"], "cell": [[15.486151, 0.0, 0.0], [4.894474, 16.841862, 0.0], [0.0, 0.0, 24.755855]], "positions": [[16.779917, 13.333141, 10.788384], [16.203183, 15.789246, 8.710632], [14.402828, 14.034885, 7.0], [12.602475, 12.280524, 10.788384], [12.02574, 14.736629, 8.710632], [10.225386, 12.982269, 7.0], [15.556299, 9.122675, 10.788384], [14.979564, 11.57878, 8.710632], [13.17921, 9.824419, 7.0], [8.425033, 11.227908, 10.788384], [7.848298, 13.684013, 8.710632], [6.047944, 11.929652, 7.0], [11.378857, 8.070059, 10.788384], [10.802122, 10.526164, 8.710632], [9.001767, 8.771803, 7.0], [14.33268, 4.91221, 10.788384], [13.755946, 7.368315, 8.710632], [11.955591, 5.613954, 7.0], [4.24759, 10.175292, 10.788384], [3.670856, 12.631397, 8.710632], [17.356652, 10.877036, 7.0], [7.201414, 7.017442, 10.788384], [6.624679, 9.473547, 8.710632], [4.824325, 7.719187, 7.0], [10.155238, 3.859593, 10.788384], [9.578503, 6.315698, 8.710632], [7.778149, 4.561337, 7.0], [13.109062, 0.701744, 10.788384], [12.532327, 3.157849, 8.710632], [10.731973, 1.403488, 7.0], [3.023972, 5.964826, 10.788384], [2.447237, 8.420931, 8.710632], [16.133034, 6.66657, 7.0], [5.977796, 2.806977, 10.788384], [5.401061, 5.263082, 8.710632], [3.600707, 3.508721, 7.0], [13.826094, 16.49099, 10.788384], [8.354885, 2.105233, 8.710632], [6.55453, 0.350872, 7.0], [1.800353, 1.754361, 10.788384], [1.223619, 4.210466, 8.710632], [14.909415, 2.456105, 7.0], [9.648651, 15.438373, 10.788384], [4.177442, 1.052616, 8.710632], [7.271562, 16.140118, 7.0], [5.471209, 14.385757, 10.788384], [0.0, 0.0, 8.710632], [18.580271, 15.087501, 7.0], [13.492051, 3.427127, 14.802384], [10.929499, 4.211013, 15.223225], [10.55797, 3.988523, 17.755855], [10.113753, 1.404036, 17.335014], [9.742224, 1.181546, 14.802384], [7.179672, 1.965431, 15.223225], [6.808143, 1.742941, 17.755855], [11.258401, 16.000316, 17.335014], [15.123542, 9.041081, 14.802384], [12.56099, 9.824967, 15.223225], [12.189461, 9.602477, 17.755855], [11.745245, 7.01799, 17.335014], [11.373716, 6.7955, 14.802384], [8.811164, 7.579385, 15.223225], [8.439635, 7.356895, 17.755855], [7.995418, 4.772408, 17.335014], [7.623889, 4.549918, 14.802384], [5.061337, 5.333804, 15.223225], [4.689808, 5.111314, 17.755855], [4.245591, 2.526827, 17.335014], [3.874062, 2.304337, 14.802384], [1.31151, 3.088222, 15.223225], [16.426132, 2.865732, 17.755855], [0.495765, 0.281245, 17.335014], [20.50486, 16.900617, 14.802384], [13.047834, 0.84264, 15.223225], [12.676305, 0.62015, 17.755855], [17.126563, 14.877525, 17.335014], [16.755034, 14.655035, 14.802384], [14.192482, 15.438921, 15.223225], [13.820953, 15.216431, 17.755855], [13.376736, 12.631944, 17.335014], [13.005207, 12.409454, 14.802384], [10.442655, 13.193339, 15.223225], [10.071126, 12.970849, 17.755855], [9.626909, 10.386362, 17.335014], [9.25538, 10.163872, 14.802384], [6.692828, 10.947758, 15.223225], [6.321299, 10.725268, 17.755855], [5.877083, 8.140781, 17.335014], [5.505554, 7.918291, 14.802384], [2.943002, 8.702176, 15.223225], [18.057623, 8.479686, 17.755855], [2.127256, 5.895199, 17.335014], [17.241878, 5.672709, 14.802384], [14.679326, 6.456594, 15.223225], [14.307797, 6.234104, 17.755855], [13.86358, 3.649617, 17.335014], [10.886872, 15.777826, 14.802384], [8.32432, 16.561712, 15.223225], [7.952791, 16.339222, 17.755855], [7.508574, 13.754735, 17.335014], [7.137045, 13.532245, 14.802384], [4.574493, 14.31613, 15.223225], [19.689115, 14.09364, 17.755855], [3.758747, 11.509153, 17.335014], [18.873369, 11.286663, 14.802384], [16.310817, 12.070548, 15.223225], [15.939288, 11.848058, 17.755855], [15.495071, 9.263571, 17.335014]]}, "relaxed": {"symbols": ["I", "Bi", "Te", "I", "Bi", "Te", "I", "Bi", "Te", "I", "Bi", "Te", "I", "Bi", "Te", "I", "Bi", "Te", "I", "Bi", "Te", "I", "Bi", "Te", "I", "Bi", "Te", "I", "Bi", "Te", "I", "Bi", "Te", "I", "Bi", "Te", "I", "Bi", "Te", "I", "Bi", "Te", "I", "Bi", "Te", "I", "Bi", "Te", "Sn", "S", "Sn", "S", "Sn", "S", "Sn", "S", "Sn", "S", "Sn", "S", "Sn", "S", "Sn", "S", "Sn", "S", "Sn", "S", "Sn", "S", "Sn", "S", "Sn", "S", "Sn", "S", "Sn", "S", "Sn", "S", "Sn", "S", "Sn", "S", "Sn", "S", "Sn", "S", "Sn", "S", "Sn", "S", "Sn", "S", "Sn", "S", "Sn", "S", "Sn", "S", "Sn", "S", "Sn", "S", "Sn", "S", "Sn", "S"], "cell": [[15.486151, 0.0, 0.0], [4.894474, 16.841862, 0.0], [0.0, 0.0, 24.283216]], "positions": [[16.708512, 13.199913, 10.886244], [16.169574, 15.746148, 8.896794], [14.390288, 14.051701, 7.099519], [12.51682, 12.194789, 10.807804], [11.976066, 14.698714, 8.801965], [10.187077, 12.998893, 7.021831], [15.557418, 9.099125, 10.789173], [14.957108, 11.52937, 8.717088], [13.16707, 9.780773, 6.981798], [8.362059, 11.212486, 10.801014], [7.80521, 13.649076, 8.761234], [6.014549, 11.88718, 7.027488], [11.347454, 8.140709, 10.818867], [10.779277, 10.491801, 8.685392], [9.001499, 8.672357, 7.000925], [14.31944, 5.007591, 10.913362], [13.751975, 7.34237, 8.732907], [11.969309, 5.51006, 7.093792], [4.237899, 10.096412, 10.820029], [3.644704, 12.575281, 8.778327], [17.354811, 10.844966, 7.011582], [7.200615, 7.023997, 10.862784], [6.617204, 9.423335, 8.713042], [4.85411, 7.628374, 7.009899], [10.118817, 3.890876, 10.971373], [9.57401, 6.280254, 8.789876], [7.822138, 4.464015, 7.111183], [13.040926, 0.671667, 11.00473], [12.516995, 3.135079, 8.900857], [10.748248, 1.357168, 7.197596], [3.05527, 6.001347, 10.854628], [2.456007, 8.377781, 8.703913], [16.136653, 6.585552, 7.038322], [5.941751, 2.822629, 10.9465], [5.411111, 5.2328, 8.796512], [3.601439, 3.4549, 7.122481], [13.718842, 16.408269, 10.965119], [8.339499, 2.07515, 8.901719], [6.546494, 0.352217, 7.151539], [1.746209, 1.773061, 10.958879], [1.215185, 4.194802, 8.831272], [14.895949, 2.416161, 7.169263], [9.531714, 15.358432, 10.895785], [4.142331, 1.031137, 8.862832], [7.229106, 16.164133, 7.125457], [5.390389, 14.313298, 10.900399], [-0.034865, -0.025953, 8.889576], [18.553167, 15.079441, 7.152181], [13.483642, 3.4281, 14.342036], [10.951645, 4.195779, 14.726043], [10.518734, 4.020486, 17.24922], [10.140086, 1.411538, 16.848309], [9.773848, 1.228789, 14.299942], [7.224154, 1.976395, 14.643383], [6.812406, 1.801388, 17.182102], [11.29585, 16.025355, 16.833774], [15.134241, 9.091303, 14.419125], [12.588035, 9.839555, 14.699887], [12.174575, 9.638774, 17.232071], [11.754115, 7.021034, 16.871581], [11.405288, 6.799826, 14.331677], [8.854789, 7.576942, 14.626325], [8.428678, 7.392995, 17.157811], [8.005685, 4.786827, 16.76617], [7.617236, 4.593264, 14.223316], [5.073344, 5.352555, 14.59786], [4.709695, 5.161071, 17.148839], [4.278765, 2.549381, 16.782567], [3.846904, 2.350789, 14.254618], [1.306426, 3.094215, 14.683777], [0.945507, 2.889313, 17.222539], [0.54244, 0.284485, 16.808859], [0.107563, 0.079434, 14.283867], [13.068074, 0.830573, 14.766975], [12.667672, 0.649675, 17.295543], [17.179, 14.882543, 16.883247], [16.771668, 14.719806, 14.347553], [14.235024, 15.456085, 14.727687], [13.824654, 15.276804, 17.26391], [13.415685, 12.650994, 16.931715], [13.07402, 12.468942, 14.386933], [10.505823, 13.211594, 14.640999], [10.086074, 13.017098, 17.174898], [9.650659, 10.399894, 16.821375], [9.309785, 10.190866, 14.278231], [6.746886, 10.956701, 14.607266], [6.354089, 10.764261, 17.148024], [5.903987, 8.157935, 16.756753], [5.465432, 7.978929, 14.22867], [2.936798, 8.730705, 14.65072], [2.602388, 8.527072, 17.206553], [2.160289, 5.911009, 16.849285], [1.703685, 5.713761, 14.333195], [14.664726, 6.463818, 14.729009], [14.285438, 6.2565, 17.263692], [13.886578, 3.645132, 16.870909], [10.941457, 15.834802, 14.287554], [8.370905, 16.574431, 14.62666], [7.98083, 16.37863, 17.164984], [7.55514, 13.768838, 16.781414], [7.166143, 13.569014, 14.245895], [4.616081, 14.318737, 14.689107], [4.241003, 14.128374, 17.228464], [3.81028, 11.521336, 16.824995], [3.363723, 11.360227, 14.300325], [16.325099, 12.095548, 14.730633], [15.960166, 11.901739, 17.277972], [15.532471, 9.276146, 16.947594]]}}, "notes_on_the_results": {"warnings": ["Whatever its alignment is said to be, the junction has next to no gap, by HSE06's or r²SCAN's edges or at the k-points of the strained stack. Electrons can then cross between the sheets, which the stack's coarse k-mesh counts badly, so the dipole, the barriers and the type of alignment are unreliable."]}, "run_times": ["HSE06 bands of a free sheet in our DFT code, on 12×12 k-points (3 atoms): 35 s on 16 vCPUs (Intel Xeon).", "HSE06 bands of a free sheet with spin–orbit coupling in our DFT code, on 12×12 k-points (3 atoms): 598 s on 16 vCPUs (Intel Xeon).", "r²SCAN bands of a free sheet with spin–orbit coupling in our DFT code, on 24×24 k-points (3 atoms): 79 s on 16 vCPUs (Intel Xeon).", "relaxation in r²SCAN+rVV10, in our DFT code (108 atoms): 158 s on 16 vCPUs (AMD EPYC).", "single point in r²SCAN+rVV10, in our DFT code, 3 runs (48 to 108 atoms): 26 to 71 s each on 16 vCPUs (AMD EPYC)."]}